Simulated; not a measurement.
{"formula": "VCr3Al2C2", "space_group": "P3m1", "property": "magnetocrystalline anisotropy and orbital moments", "method": {"name": "r²SCAN with spin–orbit coupling, in the projected form, by second variation, summed by tetrahedra, without the spins' canting", "program": "dft", "known_error": "On 20 ferromagnetic metals in our tests, given their measured structures and orders, it had the measured easy direction for 16 and the anisotropy constant within a factor of two for 10, but another order can reverse its sign. r²SCAN has no unique form for spins that can tilt. On 60 random magnets with small cells, in the DFT code but with smearing, older PAW data and coarser k-meshes, the spin–orbit part in its multicollinear form, which we trust less, differed from the projected form's by a median of 21%, and had the other sign for 6."}, "notes": ["The anisotropy is for 0 K, and includes the dipolar energy. We haven't tested the orbital moments against measurements.", "The remaining notes are on the crystal's structure and ground state.", "r²SCAN puts the magnetic metals Cr, Fe and Co too low in energy beside many of their compounds, so one that has been made can seem unstable, most of all where that element is among its competing phases.", "r²SCAN can give a metal moments that are too large, or that the real one lacks, and can choose the wrong order."], "caution": "The crystal's structure or ground state is in some doubt; see the notes after the results.", "values": {"anisotropy_constant_MJ_per_m3": 0.18, "anisotropy_energy_meV_per_magnetic_atom": 0.034, "easy_axis": "[0.50 1 −0.66]", "hard_axis": "a", "direction_is_clear_of_the_k_point_error": true, "orbital_moments_μB": {"spins along [0.50 1 −0.66]": {"V": 0.001, "Cr3": -0.006}, "spins along [0.50 1 0.06]": {"V": -0.006, "Cr3": 0.001}}}, "structure": {"cell": {"a": 2.863, "c": 12.908}, "sites": [["V", "1a", 0, 0, 0], ["Cr", "1a", 0, 0, 0.3313], ["Cr", "1b", "1/3", "2/3", 0.5006], ["Cr", "1b", "1/3", "2/3", 0.8268], ["Al", "1a", 0, 0, 0.6627], ["Al", "1b", "1/3", "2/3", 0.1673], ["C", "1c", "2/3", "1/3", 0.4157], ["C", "1c", "2/3", "1/3", 0.9124]], "relaxed_in": "r²SCAN", "starting_structure": "a calculated one, made by putting other elements into a structure from the Materials Project or the Crystallography Open Database and relaxing it with the learned potential PET-OMat"}, "ground_state": {"method": "r²SCAN", "program": "dft", "energy_above_hull_meV_per_atom": 48, "magnetic_order": "antiferromagnetic"}, "notes_on_the_results": {"notes": ["In the calculated order, spins are opposed in 2/3 of the Cr1–Cr2 pairs at 2.74 Å and in 2/3 of the Cr1–Cr1 pairs at 2.86 Å. An element's sites are numbered as they come in the structure. The real crystal's pattern can be another.", "Spin–orbit coupling is added to the collinear state by second variation. In r²SCAN the spin moments within atomic spheres are V ±0.16, Cr1 ±1.32, Cr2 ±1.33, Cr3 ±1.48, Al1 ±0.03, C1 ±0.10, C2 ±0.04 μB.", "The easiest direction is [0.50 1 −0.66]. Spins along [0.50 1 0.06] cost 0.0339 meV per magnetic atom more, and along a, the hardest, 0.0507. The barrier between the first two is K = 0.178 MJ/m³, to within about 0.039 from the k-points and how they are summed. The order has less symmetry than the crystal, and this is for the domain whose spins are reversed by the shortest step along [110] and kept by that along a.", "In meV per magnetic atom, the energy along [0.50 1 0.06] less that along [0.50 1 −0.66] is made of +0.0057 from spin–orbit coupling in second variation with smearing, +0.0150 from removing the smearing and +0.0132 from the dipolar fields between the atoms (without a sample's shape). Half the change in each element's spin–orbit energy is V −0.0103, Cr +0.0154, Al +0.0000, C +0.0000. That splits what two elements cause together equally between them, and would add up to the first part if second order were exact. The shares leave out what removing the smearing adds, so they are at best a rough guide to which element causes the anisotropy.", "Orbital moments are means over a site's atoms, projected on orthogonalised (Löwdin) atomic orbitals, in second variation, and positive where parallel to the atom's spin.", "The dipolar part is summed over the spin density of the run without spin–orbit coupling. It leaves out each atom's field on itself, taking an atom to be all the points that lie nearest to it. With touching spheres as the atoms, it would be +0.0152 meV per magnetic atom, in place of +0.0132.", "In its projected form, r²SCAN sees the spin density only along the direction that is being tested, so a tilt of the spins away from that direction has no exchange field. Symmetry lets the spins cant when they lie along some of these directions. The projected form leaves out the energy of that canting, which can exceed the whole anisotropy, and reverse its sign.", "The finest k-mesh has 2,592 points. The directions' energies are summed on it by tetrahedra, which have no smearing but converge more slowly with the k-mesh. The density, the spin and orbital moments and the elements' shares have a Gaussian smearing of 0.1 eV. The PAW data and the cutoff, of 528 eV, are the defaults of the DFT code.", "The remaining notes are on the crystal's structure and ground state.", "In its magnetic order, a distortion strains the crystal by up to 0.3% and shifts atoms by up to 0.04 Å, which is averaged out in the structure that is given."]}, "run_times": {"this_property": ["r²SCAN single point (16 atoms, 324 k-points, spin-polarised): 50 s on 8 vCPUs (Intel Xeon).", "NumPy and SciPy, dipolar sum over the spin density: 6 s on 8 vCPUs (Intel Xeon).", "r²SCAN single point with force-theorem magnetic anisotropy, continued from the converged state, 2 runs (16 atoms, 324 k-points, spin-polarised): 2.3 min and 12 min (2,592-point k-mesh for the non-self-consistent bands) on 8 vCPUs (Intel Xeon).", "Together these used 2.0 vCPU-hours."]}}